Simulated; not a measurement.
{"fragment": "CCC", "formula": "C3", "face": "CoAl(110)", "about": "Part of a network of reactions for the thermal atomic layer deposition of CoAl on itself. The slab was cut from the crystal at rev-vdW-DF2's lattice (a = 2.839 Å), and is 6.2 Å thick, with its lowest 50% of atoms held and Al and Co outermost. It's the face that NiAl and RhAl have lowest in rev-vdW-DF2, and its surface energy is 5% above that of CoAl's own lowest, (210), at the middle of the film's range of chemical potentials. In rev-vdW-DF2's tests of this slab with Cl, CO and an adatom, a finer k-mesh than the energies' moved an energy of adsorption by up to 0.02 eV (0.8%), a wider cell (where the site was the same) by 0.006 eV (0.3%), and more held layers by 0.04 eV (1.9%), where the percentages are of those energies' mean size. The clean slab has no moment in rev-vdW-DF2, but r²SCAN+rVV10 has a magnetic state that is 41 meV an atom lower, which isn't used.", "method": "Plane-wave PAW DFT. rev-vdW-DF2 made the structures and vibrations, from starts that learned potentials proposed, and r²SCAN+rVV10, optB88-vdW and RPBE are single points on those structures. optB88-vdW is close kin to rev-vdW-DF2, so their agreement shows little, and RPBE has no dispersion, so it binds large fragments too weakly. A star marks what is adsorbed. Each fragment is alone in its cell on a clean face, where a film that grows is crowded and rough. Energies are electronic, with no zero-point energy unless they say so. The slab is Al32Co32, with its lowest 32 atoms held, in a cell of 0.91 nm² by 20 Å, with a dipole correction. Its k-mesh is 2×2 shifted for structures and 3×3 shifted for energies, which are extrapolated from a Gaussian smearing of 0.2 eV. Each energy had a search for lower electronic states. rev-vdW-DF2's also tested for a magnet, and the other methods have spin only where it found one. Free molecules and solids were relaxed in rev-vdW-DF2 too, in cells and meshes of their own, and each method has one cutoff for them and the slab. Atoms count as bonded within 1.22 times the sum of their covalent radii plus 0.1 Å, and hollows of different stacking aren't told apart. Wavenumbers are with the slab held still, so by the reduced mass the stretch of a bond to one of its atoms is too low, by up to about half where that atom is much the lighter.", "search": "The learned potential PET-MAD relaxed 112 starts, which were made by docking it at random sites. It then tried 64 changes to the lowest. Another learned potential relaxed 144 more starts. DFT relaxed 3 of the proposed structures.", "known_errors": ["Against 9 binding energies of H, O and small molecules on Ru, Rh and Ir, derived from measurements, the mean absolute error was 0.33 eV (29% of the mean size) in rev-vdW-DF2, 0.49 (43%) in r²SCAN+rVV10, 0.33 (29%) in optB88-vdW and 0.29 (25%) in RPBE. In rev-vdW-DF2, all of them were too strong. RPBE's error is mostly that of NH₃ and two alkanes, which it binds too weakly or not at all. In rev-vdW-DF2, 7 differences between them of over 0.2 eV (0.61 on average) were 25% off, and 100% had the right sign. So rev-vdW-DF2 missed our pass mark (0.2 eV and 25%, with differences under 50% off and 85% right in sign). Trends between faces are barely tested. No measured case had a halogen, a precursor or a large ligand, or was on Mo or a compound.", "No measured case had B, Si, P, a bare cluster or a C–C scission, and the error in an energy of formation grows with each atom.", "A random 75 early fragments were searched again, about three times as hard and from another seed. In rev-vdW-DF2 that found a state over 0.1 eV lower (3% of a mean formation energy) in 6 of them, by at most 0.8 eV. The larger ones among them had had about 50 to 65 starts on PET-MAD, where later ones have 112."], "formation_energy_eV": {"reaction": "3 CH4(g) → CCC* + 6 H2(g)", "rev-vdW-DF2": 4.99, "r²SCAN+rVV10": 5.37, "optB88-vdW": 5.05, "RPBE": 5.87, "range": "0.88 eV, 17% of their mean size (0.38 eV without RPBE)", "signs": "agree"}, "formation_energy_per_atom_eV": {"rev-vdW-DF2": 1.66, "r²SCAN+rVV10": 1.79, "optB88-vdW": 1.68, "RPBE": 1.96}, "in_rev-vdW-DF2": {"bonded": "C to 1 Al and 2 Co (×2); C to 1 Co", "bonds_to_the_slab_Å": {"C1–Co(s)": [1.86, 2.04], "C1–Al(s)": [2.15], "C2–Co(s)": [1.99], "C3–Co(s)": [1.86, 2.04], "C3–Al(s)": [2.15]}, "own_bonds_Å": {"C1–C2": 1.35, "C2–C3": 1.35}, "bader_charge_e": -1.82, "bader_charges_e": {"C1": -0.74, "C2": -0.34, "C3": -0.74}, "work_function_eV": {"clean": 5.0, "with_it": 5.11}, "d_band_centre_of_the_bonded_atoms_when_clean_eV": -0.72, "moment_of_the_cell_μB": 0.74, "largest_move_of_a_slab_atom_Å": 0.29, "wavenumbers_cm-1": "209 272 302 346 471 481 547 1149 1463", "poses_and_their_eV_above_it_on_the_structures_mesh": [["C to 1 Al and 2 Co (×2); C to 1 Co", 0.0], ["C to 1 Al and 2 Co; C to 1 Al and 1 Co; C to 2 Al and 1 Co", 0.38]], "structure_Å": "C1 0.00 0.00 1.17; C2 -0.82 -1.00 1.57; C3 -1.49 -2.10 1.17; Al(s) -1.40 1.15 0.01; Co(s) -0.27 -1.38 -0.30; Co(s) 1.06 0.93 -0.04; Al(s) -3.04 -1.17 0.01; Co(s) -2.01 -3.41 -0.04"}, "doubts": ["Some of these results are doubtful; see the notes after them."], "notes_on_the_results": {"doubts": ["It has a moment, but r²SCAN+rVV10 would make the whole slab a magnet. So that method ran without spin, and its energy includes rev-vdW-DF2's change with spin, of -0.00 eV.", "It had the program's warning on its electronic state: unconfirmed state."]}, "run_times": ["a search for a fragment's poses with the learned potential PET-MAD (67 atoms): 341 s on 16 vCPUs (Intel Xeon).", "relaxations with a learned potential, and not DFT (67 atoms): 14 s on one shared H100.", "rev-vdW-DF2 relaxation of a slab, 4 runs (64 to 67 atoms): 17 to 61 s each on 16 vCPUs (AMD EPYC).", "rev-vdW-DF2 single point on a slab, with a search for lower electronic states, 4 runs (64 to 67 atoms): 13 to 469 s each on 16 vCPUs (AMD EPYC).", "r²SCAN+rVV10 single point on a slab, with a search for lower electronic states, 2 runs (64 to 67 atoms): 79 to 101 s each on 16 vCPUs (AMD EPYC).", "optB88-vdW single point on a slab, with a search for lower electronic states, 2 runs (64 to 67 atoms): 28 to 667 s each on 16 vCPUs (AMD EPYC).", "RPBE single point on a slab, with a search for lower electronic states, 2 runs (64 to 67 atoms): 27 to 522 s each on 16 vCPUs (AMD EPYC).", "rev-vdW-DF2 force constants of an adsorbate by finite differences in the DFT code (67 atoms): 195 s on 16 vCPUs (AMD EPYC)."]}